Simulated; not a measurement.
{"formula": "Sc4PtCu2Al", "space_group": "R-3m", "property": "vacancy", "of": {"defect": "Cu vacancy", "charge": 0}, "method": {"name": "r²SCAN supercell, relaxed in a fixed cell", "program": "dft", "known_error": "In 25 pure metals the vacancy's energy was 0.3 eV from the measured one on average and up to 1.1 eV off; no alloy or metallic compound was checked, and of magnetic compounds only two oxides, whose O vacancies were 0.3 and 0.9 eV too high."}, "notes": ["It is in a supercell of 48 atoms that repeats every 9.3 Å.", "In the compound the chemical potential of Cu is at most its element's, and wherever it is lower, the vacancy costs less by as much.", "The values leave out spin–orbit coupling."], "values": {"formation_energy_with_its_atom_put_in_its_element_eV": 1.04, "the_same_with_no_atom_moved_eV": 1.14, "element_as": "fcc Cu (space group Fm-3m)", "change_of_net_moment_muB": 0.0}, "structure": {"cell": {"a": 4.64, "c": 22.923}, "sites": [["Sc", "6c", 0, 0, 0.1201], ["Sc", "6c", 0, 0, 0.3719], ["Pt", "3a", 0, 0, 0], ["Cu", "6c", 0, 0, 0.2391], ["Al", "3b", 0, 0, 0.5]], "relaxed_in": "r²SCAN", "starting_structure": "a calculated one from the Alexandria database"}, "ground_state": {"method": "r²SCAN", "program": "dft", "energy_above_hull_meV_per_atom": 25, "magnetic_order": "none"}, "notes_on_the_results": {"notes": ["Relaxing moves the nearest atoms: 8 Sc by between 0.14 Å inwards and 0.01 Å outwards; 3 Al by 0.07 Å outwards.", "A learned potential (PET-OMat) gave DFT its first guess, and found no other low minimum by pushing the atoms around this vacancy."]}, "run_times": {"this_property": ["The learned potential PET-OMat, relaxations of a supercell with a vacancy (47 atoms, 1 defect position): 25 s on 16 vCPUs (Intel Xeon).", "r²SCAN relaxation in a fixed cell, 2 runs (3×3×3 k-mesh, 4 steps): 42 s (48 atoms) and 52 s (47 atoms) on 16 vCPUs (AMD EPYC).", "r²SCAN single point, 5 runs: from 26 s (47 atoms, 3×3×3 k-mesh) to 2.6 min (47 atoms, 180 k-points) on 16 vCPUs, summing to 7.2 min.", "r²SCAN single point (8 atoms, 162 k-points): 22 s on 4 vCPUs (Intel Xeon).", "Together these used 2.5 vCPU-hours.", "Its runs, timed or not, include those on the perfect crystal, but not any shared ones behind its element's energy."]}}